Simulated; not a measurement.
{"formula": "MgZn7Se8", "space_group": "F-43m", "property": "Seebeck coefficient against doping and temperature", "of": {"carriers": "electrons"}, "method": {"name": "Boltzmann equation at a constant relaxation time, on r²SCAN's bands with spin–orbit coupling", "program": "The DFT code and BoltzTraP2 26.3.1"}, "notes": ["BoltzTraP2 interpolated the bands from 38 k-points that symmetry leaves distinct, and misses further points near the edges by about 3 meV.", "Each mass is that of one parabolic band with as many electrons and the same conductivity or Seebeck coefficient.", "While one sign of carrier conducts, the coefficient depends on how the relaxation time changes with energy, and not on its length. The second set of values has scattering in proportion to the density of states, which in doped crystals missed measurements by more, nearly always falling short, and sometimes had the wrong sign.", "The highest power factor is sought among the dopings of 10¹⁷ to 10²¹ per cm³ that give the coefficient the carriers' own sign, and leave the Fermi level within 0.5 eV of the gap.", "Doping only moves the Fermi level in the static crystal's bands, which is crude at 10²¹ per cm³. Phonon drag and polarons are left out, and whether the crystal can be so doped or so heated isn't calculated.", "The remaining notes are on the crystal's structure and ground state.", "The gap in r²SCAN is typically 20 to 30% too narrow, by our tests."], "caution": "Some of these results are doubtful; see the notes after them.", "structure": {"cell": {"a": 11.402}, "sites": [["Mg", "4a", 0, 0, 0], ["Zn", "4b", 0.5, 0.5, 0.5], ["Zn", "24g", 0, 0.25, 0.25], ["Se", "16e", 0.128, 0.128, 0.128], ["Se", "16e", 0.6251, 0.6251, 0.6251]], "relaxed_in": "r²SCAN", "starting_structure": "an ordered model of a disordered alloy, made by putting other elements into a structure from the Materials Project or the Crystallography Open Database and relaxing it with the learned potential PET-OMat"}, "values": {"net_doping_per_cm3": [1e+18, 1e+19, 1e+20, 1e+21], "seebeck_coefficient_microvolt_per_K": {"300 K": [-240, -86, -23, null], "600 K": [-330, -151, -46, null], "900 K": [-386, -199, -68, null]}, "seebeck_coefficient_with_scattering_by_density_of_states_microvolt_per_K": {"300 K": [-191, -52, -6, null], "600 K": [-275, -103, -13, null], "900 K": [-326, -142, -23, null]}, "conductivity_over_relaxation_time_1e18_per_ohm_m_s": {"300 K": [0.2, 1.8, 13, null], "600 K": [0.18, 1.7, 13, null], "900 K": [0.17, 1.6, 13, null]}, "fermi_level_above_the_conduction_band_bottom_eV": {"300 K": [0.0, 0.11, 0.46, null], "600 K": [-0.06, 0.09, 0.45, null], "900 K": [-0.15, 0.06, 0.44, null]}, "conductivity_mass_in_electron_masses": {"300 K": [0.14, 0.15, 0.21, null], "600 K": [0.15, 0.16, 0.22, null], "900 K": [0.16, 0.17, 0.22, null]}, "seebeck_mass_in_electron_masses": {"300 K": [0.14, 0.14, 0.16, null], "600 K": [0.14, 0.14, 0.17, null], "900 K": [0.14, 0.15, 0.17, null]}, "highest_power_factor_over_relaxation_time_1e10_W_per_m_K2_s": {"300 K": 1.5, "600 K": 4.0, "900 K": 7.2}, "doping_at_that_power_factor_per_cm3": {"300 K": 4e+18, "600 K": 1e+19, "900 K": 3e+19}, "seebeck_coefficient_at_that_power_factor_microvolt_per_K": {"300 K": -133, "600 K": -136, "900 K": -136}, "gap_of_these_bands_eV": 1.83}, "ground_state": {"method": "r²SCAN", "program": "dft", "energy_above_hull_meV_per_atom": 9, "magnetic_order": "none"}, "notes_on_the_results": {"notes": ["The bands have a gap of 1.83 eV, against a gap of 1.95 eV without spin–orbit coupling.", "Within 0.3 eV of their bottom, the conduction bands have minima at Γ (one valley).", "A null Seebeck coefficient at one doping is where the Fermi level would lie over 0.5 eV beyond the gap, which wasn't calculated."], "on_the_method": {"known_error": "In our only tests with gaps over 1 eV in r²SCAN, on three oxides and TiCoSb, whose gaps reach 2.2 eV, it fell short of all 14 measured coefficients, typically by a third."}}, "run_times": {"this_property": ["r²SCAN+SOC single point with band energies, 3 runs (16 atoms, 3×3×3 k-mesh): from 19 s (bands at 10 k-points) to 29 s (bands at 32 k-points) on 16 vCPUs (AMD EPYC), summing to 69 s.", "r²SCAN+SOC single point with band energies (16 atoms, 3×3×3 k-mesh, bands at 2 k-points): 23 s on 4 vCPUs (AMD EPYC).", "BoltzTraP2, band interpolation and Boltzmann transport (16 atoms, 30 bands, 38 irreducible k-points): 10 s on 4 vCPUs (AMD EPYC).", "BoltzTraP2, band interpolation and search for valleys (16 atoms, 30 bands, 38 irreducible k-points): 7 s on 4 vCPUs (AMD EPYC).", "Together these used 21 vCPU-minutes."]}}